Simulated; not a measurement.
{"formula": "C14H14CoO7", "space_group": "C2/c", "property": "effective masses", "method": {"name": "r²SCAN+rVV10 without spin–orbit coupling or phonons, as the bare bands' conductivity masses, averaged over each edge's carriers at 300 K", "program": "The DFT code and BoltzTraP2 26.3.1"}, "notes": ["A carrier's mass is the harmonic mean over directions.", "The distance to the next band is the least at one k-point, among the states within 0.1 eV of the edge.", "The masses are averaged over magnetic domains.", "The moments are held in their order, which a real crystal may have lost at 300 K. Another order, even of nearly the same energy, can halve or double a heavy mass.", "Values are capped at 50 mₑ. A heavier mass is only rough, and the interpolation's noise can make it far too light.", "The remaining notes are on the crystal's structure and ground state.", "Without a U, the gap in r²SCAN+rVV10 of a compound with moments on an open d shell can be several times too narrow.", "r²SCAN+rVV10 can choose the wrong magnetic order, or give one to a crystal that really has none."], "caution": "Some of these results are doubtful; see the notes after them.", "values": {"electron_mass_mₑ": 37, "electron_masses_by_direction_mₑ": {"along b": 24, "at 2° from c": 28, "at 2° from the normal to the bc plane": "over 50"}, "electron_density_of_states_mass_mₑ": 10, "effective_density_of_conduction_states_at_300_K_per_cm3": 8.3e+20, "distance_to_the_next_conduction_band_of_its_spin_eV": 0.01, "hole_mass_mₑ": 9.6, "hole_masses_by_direction_mₑ": {"along c": 3.2, "along b": "over 50", "normal to the bc plane": "over 50"}, "hole_density_of_states_mass_mₑ": 5.0, "effective_density_of_valence_states_at_300_K_per_cm3": 2.8e+20, "distance_to_the_next_valence_band_of_its_spin_eV": 0.18}, "structure": {"cell": {"a": 6.744, "b": 31.687, "c": 6.09, "beta": 96.06}, "sites": [["Co", "4a", 0, 0, 0], ["H", "8f", 0.0326, 0.4387, 0.3806], ["H", "8f", 0.097, 0.2091, 0.0975], ["H", "8f", 0.0881, 0.1311, 0.0974], ["H", "8f", 0.1053, 0.2673, 0.4293], ["H", "8f", 0.1146, 0.3451, 0.4356], ["H", "8f", 0.1772, 0.4911, 0.2188], ["H", "8f", 0.2201, 0.4588, 0.7001], ["C", "4e", 0, 0.6029, 0.25], ["C", "4e", 0, 0.65, 0.25], ["C", "4e", 0, 0.7386, 0.25], ["C", "4e", 0, 0.7851, 0.25], ["C", "4e", 0, 0.8736, 0.25], ["C", "4e", 0, 0.9204, 0.25], ["C", "8f", 0.0493, 0.1486, 0.9462], ["C", "8f", 0.051, 0.1923, 0.9456], ["C", "8f", 0.0579, 0.2841, 0.5698], ["C", "8f", 0.0627, 0.3278, 0.5721], ["O", "4e", 0, 0.4569, 0.25], ["O", "8f", 0.0227, 0.0612, 0.9354], ["O", "8f", 0.1052, 0.4158, 0.6198], ["O", "8f", 0.2149, 0.0126, 0.2804]], "relaxed_in": "r²SCAN+rVV10", "starting_structure": "a measured one from the Crystallography Open Database"}, "ground_state": {"method": "r²SCAN+rVV10", "program": "dft", "energy_above_hull_meV_per_atom": 128, "magnetic_order": "antiferromagnetic"}, "notes_on_the_results": {"notes": ["Electrons: 23.5 mₑ along b, 28.2 at 2° from c and 510 at 2° from the normal to the bc plane, with a harmonic mean of 37.5. Their density-of-states mass, with all bands and valleys, is 10.3 mₑ. At the edge's own wavevector, the next band of its spin lies 0.05 eV higher. Among the states within 0.1 eV of the edge, that vertical distance falls to about 0.01 eV.", "Holes: 3.20 mₑ along c, 850 along b and 15000 normal to the bc plane, with a harmonic mean of 9.57. Their density-of-states mass, with all bands and valleys, is 5.03 mₑ. At the edge's own wavevector, the next band of its spin lies 0.25 eV lower. Among the states within 0.1 eV of the edge, that vertical distance falls to about 0.18 eV.", "The gap of these bands, 1.41 eV, is well under HSE06's, 3.64, but HSE06 can overstate the gaps of such compounds, so either may be the nearer.", "The magnetic cell is twice as large as the crystal's primitive cell. That folds the bands, so the next band can be the same one, brought from another wavevector.", "A check of the slopes at some points suggests that the interpolation makes the electrons about 8% too heavy.", "The remaining notes are on the crystal's structure and ground state.", "In its magnetic order, a distortion strains the crystal by up to 0.3% and shifts atoms by up to 0.02 Å, which is averaged out in the structure that is given."], "on_the_method": {"known_error": "We have no test on magnets or on bands as narrow as its electrons' and holes', whose masses depend strongly on the functional, and whose real carriers often hop as small polarons."}}, "run_times": {"this_property": ["r²SCAN+rVV10 single point with band energies, 7 runs (144 atoms, 36 k-points, spin-polarised): from 3.1 min (bands at 2 k-points) to 10 min (bands at 160 k-points) on 16 vCPUs, summing to 50 min.", "BoltzTraP2, band interpolation and Boltzmann transport (144 atoms, 14 bands, 127 irreducible k-points): 4 s on 4 vCPUs (AMD EPYC).", "Together these used 13 vCPU-hours."]}}